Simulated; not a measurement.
{"material": "Pt₇Cu on AlN(000-1)", "family": "contacts to nitride semiconductors", "design": {"semiconductor": "AlN", "face": "(000-1)", "contact": "Pt7Cu"}, "name": "Pt₇Cu on AlN(000-1)", "semiconductor": "AlN", "semiconductor_face": "(000-1)", "contact": "Pt7Cu", "contact_structure": "relaxed from COD 9017665", "contact_space_group": "Fm-3m", "spin": "none, so any magnetic order is left out", "terminating_element": null, "segregated_element": null, "method": "Periodic cells of alternating semiconductor and contact, each with two interfaces and its own orientation of the contact, which takes the strain. The learned potential PET-MAD chose each cell's endings and arrangement. Our DFT code then relaxed all but the semiconductor's middle in r²SCAN (PAW, 480 eV). A barrier joins r²SCAN's Fermi level to the bulk's HSE06 band edges through the electrostatic potential in that middle, with spin–orbit coupling in the valence edge. It is the named face's, and the interface energy is the mean of that face's and the opposite one's. The interface energy is against the bulk semiconductor and the strained contact, whose strain energy is the learned potential's, at the chemical potentials given, which are in the middle of any range that is left free, and against the pure element for any added atoms. That with no reservoir has each cell at the potentials that favour it least, of those that the two crystals allow. A relaxation has settled once its forces are under 0.12 eV/Å and the next step promises under 0.03 eV, or once they are under 0.35 eV/Å and two steps have gained under 0.03 eV.", "check_against_measurements": {"summary": "This method failed its comparison with measurements on such contacts. Against published electron barriers of 13 contacts on GaN and AlN, it was 1.16 eV off (root mean square), though studies of n-type and p-type layers differ by more than that among themselves. Within one study, the difference between two contacts was 1.00 eV off, which is worse than the 0.42 eV of predicting none. AlGaN₂, BN, most compounds and interface energies are unchecked. That comparison came before the search was made to favour stoichiometric faces, and a rerun of most of its cases was still worse than predicting none. The calculated gaps of GaN and AlN are 3.15 and 5.61 eV, against a measured 3.43 (Liu et al., MRS Proceedings) and 6.02 (Physical Review B 82, 075208, 2010). So these values are this method's, and aren't known to be a real contact's.", "properties": {}}, "notes": ["with one cell, the barrier is that of the arrangement found, and another search could give a different one", "on this polar face the barrier is rough, as the potential's slope in the semiconductor's middle is followed in a straight line to the face", "every interface is clean and at 0 K; the search lets the outer 3 to 4 Å of each crystal mix, which for a reactive metal can take up most or all of the contact, as that may be only 11 Å thick", "the search is short and can miss the lowest arrangement, and the barriers have no image lowering or band bending", "the k-mesh is shifted to leave out the zone's centre, so states at a band's very edge aren't sampled; a negative barrier means that the Fermi level lies in the band, and its size is rough", "VASP supplied the band edges' small steps from the k-mesh to the true extrema, and the spin–orbit shift", "in choosing the cells, any more or less N than a stoichiometric face has was priced at whichever end of the semiconductor's range of chemical potentials favours it least", "the search could add or remove outer atoms, so the element that meets the contact needn't be the one that usually ends this face"], "electron_barrier_eV": 3.53, "hole_barrier_eV": 2.08, "hse06_band_gap_eV": 5.61, "interface_energy_J_per_m2": 1.55, "interface_energy_with_no_reservoir_J_per_m2": 1.66, "values_are": "means over the cells", "cells_without_a_result": 0, "barrier_standard_error_eV": 0.27, "barrier_standard_error_is": "from the 0.27 eV by which such a contact's cells usually scatter", "chemical_potentials_against_the_elements_eV": {"Al": -1.63, "N": -1.63, "Pt": -0.05, "Cu": -0.36}, "cells": [{"contact_face": "(111)", "contact_strains_percent": [-2.5, -2.5], "area_angstrom2": 25.1, "formula": "Al27Cu2N27Pt21", "electron_barrier_eV": 3.53, "hole_barrier_eV": 2.08, "interface_energy_J_per_m2": 1.55, "rough_electron_barrier_at_the_opposite_face_eV": 3.49, "k_mesh": [6, 6, 1], "largest_force_eV_per_angstrom": 0.064, "relaxation_settled": true, "thickest_mixed_layer_angstrom": 0.0, "contact_atoms": 23, "contact_atoms_over_3.6_angstrom_from_the_semiconductors": 16, "structure_from_the_learned_potential": {"lattice_angstrom": [[4.659, 2.69, 0.0], [-4.659, 2.69, 0.0], [-2.311, -0.495, 36.526]], "species": ["Pt", "Pt", "Pt", "Cu", "Pt", "Pt", "Pt", "Pt", "Al", "Al", "Al", "N", "N", "N", "Al", "Al", "Al", "N", "N", "N", "Al", "Al", "Al", "N", "N", "N", "Al", "Al", "Al", "N", "N", "N", "Al", "Al", "Al", "N", "N", "N", "Al", "Al", "Al", "N", "N", "N", "Al", "Al", "Al", "N", "N", "N", "Al", "Al", "Al", "N", "N", "N", "Al", "Al", "Al", "N", "N", "N", "Pt", "Pt", "Pt", "Pt", "Pt", "Pt", "Pt", "Cu", "Pt", "Pt", "Pt", "Pt", "Pt", "Pt", "Pt"], "cartesian_positions_angstrom": [[0.024, 1.81, -15.082], [2.351, 3.155, -15.074], [0.018, 4.507, -15.067], [-2.3, 3.165, -14.986], [-1.524, 1.833, -12.7], [0.82, 3.15, -12.694], [-3.852, 3.151, -12.686], [-1.524, 4.499, -12.577], [-1.553, 2.708, -10.3], [-0.017, 5.369, -10.301], [1.568, 2.682, -10.296], [-1.552, 0.902, -9.674], [1.546, 0.893, -9.673], [0.005, 3.584, -9.672], [-1.553, 0.898, -7.76], [1.55, 0.895, -7.759], [0.001, 3.586, -7.758], [1.554, 2.688, -7.175], [-0.002, 5.379, -7.174], [-1.553, 2.69, -7.175], [-1.553, 2.69, -5.272], [-0.0, -0.0, -5.271], [1.554, 2.689, -5.272], [1.552, 0.896, -4.683], [-1.553, 0.897, -4.682], [0.0, 3.585, -4.683], [1.553, 0.897, -2.781], [-1.553, 0.897, -2.781], [0.0, 3.586, -2.781], [-1.553, 2.69, -2.193], [0.0, 0.0, -2.193], [1.553, 2.69, -2.193], [-1.553, 2.69, -0.294], [0.0, 0.0, -0.294], [1.553, 2.69, -0.294], [1.553, 0.897, 0.294], [-1.553, 0.897, 0.294], [0.0, 3.586, 0.294], [1.553, 0.897, 2.193], [-1.553, 0.897, 2.193], [0.0, 3.586, 2.193], [-1.553, 2.69, 2.781], [0.0, 0.0, 2.781], [1.553, 2.69, 2.781], [-1.551, 2.69, 4.686], [0.0, 0.0, 4.686], [1.554, 2.689, 4.675], [1.554, 0.901, 5.271], [-1.558, 0.894, 5.271], [0.006, 3.584, 5.271], [0.008, 3.582, 7.173], [1.554, 0.906, 7.174], [3.099, 3.583, 7.174], [0.001, 5.38, 7.736], [-1.552, 2.69, 7.738], [1.554, 2.69, 7.812], [0.002, 5.377, 9.625], [-1.551, 2.687, 9.631], [1.555, 2.688, 9.754], [-1.525, 0.909, 10.18], [-3.103, 3.553, 10.18], [-0.025, 3.598, 10.182], [-1.008, 1.202, 12.195], [-3.114, 2.964, 12.194], [-0.536, 3.906, 12.197], [-2.301, 4.036, 14.498], [0.014, 2.651, 14.495], [-4.649, 2.675, 14.481], [2.316, 4.028, 14.505], [-1.546, 2.674, 16.839], [0.764, 1.34, 16.816], [3.111, 2.653, 16.816], [0.802, 4.031, 16.818], [-0.766, 1.325, 19.131], [-3.094, 2.679, 19.148], [-0.76, 4.019, 19.134], [1.564, 2.674, 19.14]]}, "structure_relaxed_in_r2scan": {"lattice_angstrom": [[4.659, 2.69, 0.0], [-4.659, 2.69, 0.0], [-2.425, -0.492, 36.549]], "species": ["Pt", "Pt", "Pt", "Cu", "Pt", "Pt", "Pt", "Pt", "Al", "Al", "Al", "N", "N", "N", "Al", "Al", "Al", "N", "N", "N", "Al", "Al", "Al", "N", "N", "N", "Al", "Al", "Al", "N", "N", "N", "Al", "Al", "Al", "N", "N", "N", "Al", "Al", "Al", "N", "N", "N", "Al", "Al", "Al", "N", "N", "N", "Al", "Al", "Al", "N", "N", "N", "Al", "Al", "Al", "N", "N", "N", "Pt", "Pt", "Pt", "Pt", "Pt", "Pt", "Pt", "Cu", "Pt", "Pt", "Pt", "Pt", "Pt", "Pt", "Pt"], "cartesian_positions_angstrom": [[0.031, 1.814, -15.091], [2.363, 3.151, -15.073], [0.031, 4.508, -15.075], [-2.292, 3.163, -15.053], [-1.555, 1.856, -12.704], [0.796, 3.155, -12.693], [-3.887, 3.154, -12.69], [-1.553, 4.508, -12.6], [-1.554, 2.705, -10.292], [-0.015, 5.367, -10.288], [1.562, 2.68, -10.294], [-1.555, 0.899, -9.666], [1.546, 0.892, -9.662], [0.002, 3.582, -9.657], [-1.554, 0.896, -7.762], [1.55, 0.895, -7.759], [-0.0, 3.585, -7.758], [1.553, 2.688, -7.17], [-0.002, 5.379, -7.169], [-1.555, 2.688, -7.17], [-1.554, 2.689, -5.27], [-0.001, -0.0, -5.27], [1.553, 2.689, -5.27], [1.553, 0.896, -4.681], [-1.554, 0.896, -4.68], [-0.0, 3.586, -4.681], [1.553, 0.897, -2.781], [-1.553, 0.897, -2.781], [0.0, 3.586, -2.781], [-1.553, 2.69, -2.193], [0.0, 0.0, -2.193], [1.553, 2.69, -2.193], [-1.553, 2.69, -0.294], [0.0, 0.0, -0.294], [1.553, 2.69, -0.294], [1.553, 0.897, 0.294], [-1.553, 0.897, 0.294], [0.0, 3.586, 0.294], [1.553, 0.897, 2.193], [-1.553, 0.897, 2.193], [0.0, 3.586, 2.193], [-1.553, 2.69, 2.781], [0.0, 0.0, 2.781], [1.553, 2.69, 2.781], [-1.551, 2.689, 4.685], [0.002, -0.001, 4.685], [1.555, 2.689, 4.674], [1.555, 0.901, 5.269], [-1.556, 0.892, 5.269], [0.007, 3.582, 5.269], [0.011, 3.578, 7.169], [1.558, 0.904, 7.17], [3.101, 3.58, 7.17], [0.004, 5.377, 7.732], [-1.549, 2.687, 7.734], [1.557, 2.687, 7.808], [0.007, 5.374, 9.622], [-1.546, 2.686, 9.629], [1.559, 2.685, 9.753], [-1.516, 0.91, 10.183], [-3.098, 3.546, 10.186], [-0.023, 3.598, 10.189], [-1.024, 1.191, 12.192], [-3.109, 2.966, 12.192], [-0.507, 3.897, 12.201], [-2.287, 4.051, 14.495], [0.029, 2.658, 14.508], [-4.639, 2.685, 14.474], [2.329, 4.041, 14.508], [-1.541, 2.679, 16.818], [0.794, 1.333, 16.817], [3.119, 2.681, 16.819], [0.787, 4.024, 16.82], [-0.789, 1.327, 19.137], [-3.117, 2.68, 19.14], [-0.788, 4.02, 19.143], [1.536, 2.677, 19.152]]}}], "notes_on_the_results": {"notes": ["the search could add or remove atoms at the chemical potentials given, as if from a reservoir, and the interface energy includes what that gained; had the two crystals been their only source, with pure elements left over, the same cells would give 1.66 J/m², or less if those elements reacted in turn"]}, "run_times": ["structure search with the learned potential PET-MAD (77 atoms): 526 s on 16 vCPUs (AMD EPYC).", "r²SCAN relaxation in our DFT code (77 atoms): 170 s on 16 vCPUs (Intel Xeon).", "r²SCAN single point in our DFT code (77 atoms): 548 s on 16 vCPUs (Intel Xeon)."]}